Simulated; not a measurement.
{"defect": "a vacancy of N", "passivant": "F", "place": "0.2 Å into the Si from interface 1, Si(001) under Si₂N₂O", "stack": "Si₂N₂O on Si(001)", "series": ["the passivants of one N vacancy (at N134, a vacancy of N) in a stack of Si₂N₂O on Si(001), by the passivant"], "model": "The clean cell has 244 atoms and is 11.5 × 11.5 Å in the plane. It repeats 18 Å of Si and 10 Å of amorphous Si₂N₂O, with no vacuum. In the plane the Si has r²SCAN's lattice constant (a = 5.444 Å). The film is one small, fully bonded network of about 2.9 g/cm³, which stands in for the glass. The channel's atoms with one, two and three bonds to O or N number 2, 6 and 1 at interface 1, and 2, 6 and 1 at interface 2. The cell is one of 48 networks that were annealed by switching bonds under a model of springs, with eight H atoms on chosen sorts of site. The learned potential PET-MAD relaxed the lowest, and r²SCAN chose among eight for a low energy, a clean gap, a small field in the channel and a usual density. The first choice broke bonds as it aged, and this is a later one. The cell was aged until 47 anneals and pushes with PET-MAD proposed nothing that r²SCAN put 0.01 eV lower. r²SCAN then relaxed its atoms and its period. A real interface has many local structures, and this is only one.", "method": "Plane-wave PAW DFT in our DFT code, with waves that fade out about a cutoff of 510 eV and end at 561, the one k-point (¼, ¼, ¼) and 0.01 eV of Gaussian smearing. The meta-GGA r²SCAN and the screened hybrid HSE06 each relaxed all the atoms, at a fixed lattice. The learned potential PET-MAD, which knows no charge, relaxed 72 starts of the bare defect and 44 with the passivant, and proposed their forms. Rough neutral single points, and then the relaxed states' orbitals, suggested which charges could be stable with the Fermi level between about -1.5 and 2.7 eV on HSE06's scale below. No charge past ±4 was tried, nor past ±2 in a cell that differs from the clean one only by an O atom or an added H. r²SCAN relaxed the likeliest forms, and any that were built by rule, with the charge +3, +1, 0 or −1 when bare and +2, +1, 0, −1 or −2 with the passivant. In each charge that the bare defect or the passivated one held, it also relaxed any new form among the lowest two that another learned potential found from those forms and 32 or more distortions. For the bare and the passivated defect that search had two rounds, whose starts and forms are counted together, repeats included. The second had more and other distortions, and handed up to twice as many forms to r²SCAN. HSE06 relaxed the lowest of them, and further starts. Each charge's lowest state was then solved again with a free spin and a search for lower electronic states. A charge counts only if it stays at the defect, and its periodic images are removed by this study's own solution of Komsa and Pasquarello's model for layered dielectrics. The single points are only of the charges that HSE06 holds. So small a cell can't show a shallow level. A layer's band edges are calculated apart, in the same functional on a k-mesh, and lined up by the potential at its inner atoms. They are the bulk material's, and lack a thin layer's confinement, though a monolayer's are those of the lone sheet. A crystal's have r²SCAN's shift from spin–orbit coupling, which nothing else has, and a glass's lie in the tails of its bands. No energy has vibrations or temperature.", "known_errors": "Against 10 measured activation energies of H₂'s reaction with dangling bonds and of the H's loss, with zero-point terms, HSE06 was 0.35 eV off on average (16% of their size). That missed our marks, but beat predicting no change between like cases. The others' mean misses were: HISS 0.36 eV (17%), r²SCAN 0.39 eV (18%). At the Si and Ge of a channel, its barriers counted from H₂ in the gas were on average 0.33 eV too low (21%), and its energies to free an H atom 0.48 eV too high (18%). Some of the measured barriers count from H₂ dissolved in the oxide, which could move that first error by 0.1 eV (6%) either way. Those are all in Si, SiGe, SiC or SiO₂, and no other material's, passivant's or step's energy was checked. r²SCAN's anharmonic X–H stretches were on average 2.6% from 12 measured ones, some of them on free surfaces. That failed our check, as it did no better between like cases than predicting no change. Against 10 measured levels of dangling bonds at Si and SiC under SiO₂, HSE06 was 0.58 eV off on average (28% of the gap). That failed our check, as it did no better between like cases than predicting no change. On Si its +1/0 levels were on average 0.31 eV too low (28%), and its 0/−1 levels 0.13 eV too high (12%). On SiC those of a C adatom over a second-layer C, which may not be the measured centre, were 2.01 eV too high (62%). Against 46 measured levels of main-group defects in bulk crystals, placed in the middle of such stacks' channels, HSE06 gave a value for 43, and was 0.13 eV off on average (7% of the gap). That missed our marks, but beat predicting no change between like cases. Against 24 measured levels of transition metals placed likewise, HSE06 was 0.18 eV off on average (13% of the gap). That passed our check. Against 9 measured levels in insulators, which are less surely assigned, HSE06 gave a value for 7, and was 0.54 eV off on average (8% of the insulator's calculated gap), mostly too low. That missed our marks, but beat predicting no change between like cases. Against 36 measured valence offsets at insulators, HSE06 was 0.73 eV off on average (36% of their size), mostly too low. That missed our marks, but beat predicting no change between like cases. HSE06's isotropic hyperfine couplings were a median of 22% from 9 measured ones. That missed our marks, but beat predicting no change between like cases. A 4×4 k-mesh moved r²SCAN's formation energies of seven defects by up to 0.03 eV (about 1%) in a stack on Si that is 12 Å wide, and a Si vacancy's by 0.18 eV (about 5%) in one of 11 Å. The search for forms had one round unless the method says two, and it can miss a lower one, above all in a glass. After one round, a harder search put some charge over 0.1 eV lower in r²SCAN in 18 of 70 random defects, by 0.55 eV on average (19% of those formation energies) and up to 1.3. After two, a third round did so in 8 of 50 others, by 0.47 eV on average (23% of those formation energies) and up to 1.0. A state with fewer than two unpaired electrons had our DFT code's light search for lower electronic states, and its standard one lowered none of 180 such states. In 139 defects, VASP's r²SCAN levels on the same structures differed by 0.02 eV on average (0.8% of the first layer's HSE06 gap). In 73 cases drawn at random, a wider search from another seed found a passivated form over 0.1 eV lower in r²SCAN for 21, by up to 3.44 eV (74% of its binding energy). In 69 cases, VASP's r²SCAN binding energy on the same structures differed by 0.03 eV on average (0.5%).", "notes": ["The lone interstitial: In HSE06's charge −1 it brings the new bonds N126–Si211, N152–Si209, N155–Si202 and Si202–F245.", "Bare: In HSE06's charge +1 a neighbouring O has moved into the vacant site and left its own, which makes another defect. So a level between such a charge and another joins two different defects.", "With the passivant: At a level outside the gap of Si, one of the two charges would in time give its carrier to those bands. It stays at the defect here, since this thin cell's gap is wider or its own atoms hold it."], "conventions": "Edges, levels and orbitals count from each functional's own valence edge of Si, where that layer comes nearest to the bare defect, though a lone interstitial inside that layer counts from the edge at its own place. A built-in field makes that edge vary with depth, which moves any energy that changes the charge. A binding energy is what it takes to remove the passivant, and a reaction energy is negative where passivation gives energy off. An energy at an edge or at mid-gap has the Fermi level there in Si, and each defect in its lowest held charge. Atoms keep their numbers in the clean stack, added ones follow those, and z runs across the layers. Each near atom is at its periodic image nearest the defect, so a bond may cross the cell's edge. An IAO charge is an atom's charge in our DFT code's intrinsic atomic orbitals.", "band_edges_eV": {"HSE06": {"Si": {"valence": 0.0, "conduction": 1.13}, "amorphous Si₂N₂O": {"valence": -1.5, "conduction": 3.51}}, "HISS": {"Si": {"valence": 0.0, "conduction": 1.41}, "amorphous Si₂N₂O": {"valence": -1.8, "conduction": 4.08}}, "TASK": {"Si": {"valence": 0.0, "conduction": 1.0}, "amorphous Si₂N₂O": {"valence": -1.39, "conduction": 3.9}}, "r²SCAN": {"Si": {"valence": 0.0, "conduction": 0.76}, "amorphous Si₂N₂O": {"valence": -1.14, "conduction": 2.93}}, "G₀W₀ from HSE06, in the bulk crystal, on HSE06's scale, with no like correction to the defect's levels": {"known_error": "G₀W₀'s edges aren't shown to be better than the hybrids'. It has no vertex terms or vibrations, its gap of Si is 1.41 eV, or 26% over the 1.12 measured at room temperature, and a start from r²SCAN made seven crystals' gaps 6 to 15% narrower.", "Si": {"valence": -0.55, "conduction": 0.86}}}, "binding_energy_eV": {"against a free F atom": {"with both in charge +1": {"HSE06": 4.45, "HISS": 4.67, "r²SCAN": 4.72}, "with both in charge 0": {"HSE06": 5.1, "HISS": 5.29, "r²SCAN": 5.21}, "with both in charge −1": {"HSE06": 4.01, "HISS": 4.17, "r²SCAN": 4.28}, "at the valence edge": {"HSE06": 4.55, "HISS": 4.9, "r²SCAN": 4.86}, "at mid-gap": {"HSE06": 5.01, "HISS": 5.18, "r²SCAN": 5.21}, "at the conduction edge": {"HSE06": 4.74, "HISS": 4.96, "r²SCAN": 4.98}}, "against interstitial F, as found at one place 3.3 Å into the amorphous Si₂N₂O": {"at the valence edge, where HSE06 gives that the charge −1": {"HSE06": 2.32, "r²SCAN": 1.89}, "at mid-gap, where HSE06 gives that the charge −1": {"HSE06": 2.22, "r²SCAN": 1.86}}}, "reaction_energy_at_mid-gap_eV": {"exchanging atoms with F₂ molecules": {"HSE06": -4.24, "HISS": -4.54, "r²SCAN": -4.35}, "from HF, giving off 1/2 H₂": {"HSE06": -1.33, "HISS": -1.5, "r²SCAN": -1.54}}, "effect on the gap of Si": {"bare, it has a deep level in the gap; with the passivant, it has a deep level in the gap": ["HSE06", "HISS"], "bare, it has a deep level in the gap; with the passivant, it is neutral across the gap": ["TASK", "r²SCAN"]}, "lowest_held_charges_as_the_Fermi_level_rises_through_that_gap": {"bare": {"HSE06": ["+1", "0", "−1"], "HISS": ["+1", "0", "−1"], "TASK": ["+1", "0", "−1"], "r²SCAN": ["+1", "0", "−1"]}, "passivated": {"HSE06": ["+2", "0"], "HISS": ["+2", "0"], "TASK": ["0"], "r²SCAN": ["0"]}}, "charge_transition_levels_eV": {"bare": {"+1/0": {"HSE06": 0.65, "HISS": 0.81, "TASK": 0.36, "r²SCAN": 0.34}, "0/−1": {"HSE06": 0.76, "HISS": 1.08, "TASK": 0.51, "r²SCAN": 0.53}}, "passivated": {"+2/+1, which are never the lowest together in HSE06": {"HSE06": 0.1, "HISS": 0.23, "TASK": -0.11, "r²SCAN": -0.14}, "+2/0": {"HSE06": 0.05, "HISS": 0.21, "TASK": -0.14, "r²SCAN": -0.14}, "+1/0, which are never the lowest together in HSE06": {"HSE06": 0.0, "HISS": 0.19, "TASK": -0.17, "r²SCAN": -0.15}, "0/−1, which are never the lowest together in HSE06": {"HSE06": 1.85, "HISS": 2.2, "TASK": 1.48, "r²SCAN": 1.46}, "0/−2": {"HSE06": 1.7, "HISS": 2.07, "TASK": 1.45}, "−1/−2, which are never the lowest together in HSE06": {"HSE06": 1.55, "HISS": 1.93, "TASK": 1.42}}}, "agreement_of_the_functionals": {"spread_of_the_binding_energy_at_mid-gap": "0.20 eV, or 4% of HSE06's binding energy", "all_give_the_reaction_with_the_elements_one_sign": true}, "bare_at_mid-gap_in_HSE06": [{"charge": "+1", "net_spin_moment_mu_B": 0, "atoms": [{"atom": "Si215", "bonds_angstrom": {"N141": 1.727, "N158": 1.741, "O235": 1.756, "Si180": 2.355}, "bond_angles_degrees": [84.7, 104.5, 105.2, 110.8, 119.8, 124.0], "iao_charge": 1.13, "iao_charge_in_the_clean_stack": 1.55}, {"atom": "Si112", "bonds_angstrom": {"N128": 1.709, "O235": 1.918, "Si103": 2.367, "Si104": 2.42}, "bond_angles_degrees": [101.4, 108.9, 109.6, 110.0, 111.1, 115.4], "iao_charge": 0.82, "iao_charge_in_the_clean_stack": 0.84}, {"atom": "Si110", "bonds_angstrom": {"N157": 1.789, "O235": 1.968, "Si101": 2.343, "Si102": 2.362}, "bond_angles_degrees": [100.9, 106.8, 109.5, 111.0, 111.8, 116.2], "iao_charge": 0.83, "iao_charge_in_the_clean_stack": 0.83}, {"atom": "Si180", "bonds_angstrom": {"O223": 1.637, "N131": 1.692, "N138": 1.754, "Si215": 2.355}, "bond_angles_degrees": [92.9, 95.8, 104.8, 109.6, 115.1, 138.4], "iao_charge": 1.26, "iao_charge_in_the_clean_stack": 1.65}, {"atom": "O235", "bonds_angstrom": {"Si215": 1.756, "Si112": 1.918, "Si110": 1.968}, "bond_angles_degrees": [116.7, 119.2, 123.8], "iao_charge": -0.8, "iao_charge_in_the_clean_stack": -0.92}], "distances_across_the_defect_angstrom": {"Si215–Si112": 3.13, "Si215–Si110": 3.21, "Si112–Si110": 3.43}, "new_bonds_angstrom": {"Si110–O235": 1.97, "Si112–O235": 1.92, "Si180–Si215": 2.36}, "broken_bonds_angstrom": {"Si180–O235": 3.57}, "largest_move_of_a_host_atom_angstrom": {"within 5 Å": 2.57, "beyond": 0.27}, "included_correction_for_periodic_images_eV": 0.09}], "passivated_in_HSE06": [{"charge": "+2", "net_spin_moment_mu_B": 0, "atoms": [{"atom": "F245", "bonds_angstrom": {"Si215": 1.649}, "iao_charge": -0.5}], "new_bonds_angstrom": {"Si215–F245": 1.65}, "largest_move_of_a_host_atom_angstrom": {"within 5 Å": 0.62, "beyond": 0.19}, "localised_orbitals": [{"eV": 0.23, "spin": "both", "filling": 0.0, "share_on_the_near_atoms": 0.58, "largest_shares": {"Si110": 0.27, "Si112": 0.08, "F245": 0.06, "Si92": 0.04}}], "included_correction_for_periodic_images_eV": 0.3}, {"charge": "+1", "net_spin_moment_mu_B": 1, "atoms": [{"atom": "F245", "bonds_angstrom": {"Si215": 1.65}, "iao_charge": -0.49}, {"atom": "Si110", "bonds_angstrom": {"N157": 1.758, "Si101": 2.3, "Si102": 2.312}, "bond_angles_degrees": [116.1, 119.1, 123.1], "iao_charge": 0.39, "iao_charge_in_the_clean_stack": 0.83}], "new_bonds_angstrom": {"Si215–F245": 1.65}, "largest_move_of_a_host_atom_angstrom": {"within 5 Å": 0.7, "beyond": 0.17}, "hirshfeld_spins": {"Si110": 0.42}, "hyperfine_couplings_MHz": [{"atom": "F245", "isotope": "F-19", "isotropic": 368.3, "principal_values": [348.5, 351.2, 405.2]}, {"atom": "Si110", "isotope": "Si-29", "isotropic": -120.5, "principal_values": [-249.4, -57.6, -54.4]}, {"atom": "Si92", "isotope": "Si-29", "isotropic": -54.3, "principal_values": [-57.0, -54.3, -51.5]}, {"atom": "Si109", "isotope": "Si-29", "isotropic": -27.7, "principal_values": [-30.5, -26.4, -26.1]}], "localised_orbitals": [{"eV": -0.08, "spin": "up", "filling": 1.0, "share_on_the_near_atoms": 0.57, "largest_shares": {"Si110": 0.35}}, {"eV": 0.93, "spin": "down", "filling": 0.0, "share_on_the_near_atoms": 0.45, "largest_shares": {"Si112": 0.13, "Si110": 0.12, "F245": 0.04, "Si97": 0.03}}], "included_correction_for_periodic_images_eV": 0.09}, {"charge": "0", "net_spin_moment_mu_B": 0, "atoms": [{"atom": "F245", "bonds_angstrom": {"Si112": 1.637}, "iao_charge": -0.54}, {"atom": "N158", "bonds_angstrom": {"Si215": 1.733, "Si110": 1.766, "Si216": 1.797}, "bond_angles_degrees": [90.0, 114.6, 143.3], "iao_charge": -1.06, "iao_charge_in_the_clean_stack": -1.12}, {"atom": "Si195", "bonds_angstrom": {"N151": 1.707, "N153": 1.713, "N121": 1.761, "Si215": 2.31}, "bond_angles_degrees": [102.9, 103.5, 105.9, 108.6, 113.0, 121.6], "iao_charge": 1.08, "iao_charge_in_the_clean_stack": 1.49}], "new_bonds_angstrom": {"Si110–N158": 1.77, "Si112–F245": 1.64, "Si195–Si215": 2.31}, "broken_bonds_angstrom": {"N158–Si195": 3.23}, "largest_move_of_a_host_atom_angstrom": {"within 5 Å": 1.34, "beyond": 0.47}, "included_correction_for_periodic_images_eV": 0.0, "near_atoms_angstrom": {"F245": [0.0, 0.0, 0.0], "Si112": [-0.11, 1.57, -0.45], "Si110": [-0.06, -2.44, -0.31], "N158": [0.05, -2.12, 1.42], "N128": [-0.03, 2.32, 1.08], "Si215": [-0.07, -0.87, 2.61], "Si104": [1.89, 1.62, -1.75], "O235": [-1.67, -0.54, 2.57], "Si103": [-2.11, 1.65, -1.7], "N141": [0.62, 0.69, 3.08], "Si199": [1.36, 1.98, 2.16], "Si101": [-1.9, -1.93, -1.8], "Si102": [1.79, -2.14, -1.79], "Si94": [1.76, -0.24, -3.19], "Si91": [-1.93, -0.13, -3.25], "N159": [2.91, 1.32, 2.02], "Si113": [3.89, 0.81, -0.7], "Si216": [-0.95, -3.58, 1.75], "Si195": [1.19, -1.62, 4.39], "N121": [2.85, -1.28, 3.89], "N151": [0.83, -0.48, 5.62], "N153": [1.11, -3.24, 4.94]}}, {"charge": "−1", "net_spin_moment_mu_B": 1, "atoms": [{"atom": "F245", "bonds_angstrom": {"Si215": 1.587}, "iao_charge": -0.53}, {"atom": "Si112", "bonds_angstrom": {"N128": 1.731, "Si103": 2.335, "Si104": 2.35}, "bond_angles_degrees": [117.6, 118.3, 119.8], "iao_charge": 0.4, "iao_charge_in_the_clean_stack": 0.84}], "new_bonds_angstrom": {"Si215–F245": 1.59}, "largest_move_of_a_host_atom_angstrom": {"within 5 Å": 1.08, "beyond": 0.17}, "hirshfeld_spins": {"Si112": 0.43}, "hyperfine_couplings_MHz": [{"atom": "Si112", "isotope": "Si-29", "isotropic": -237.9, "principal_values": [-350.6, -182.8, -180.3]}, {"atom": "F245", "isotope": "F-19", "isotropic": 70.2, "principal_values": [61.5, 63.6, 85.5]}, {"atom": "Si103", "isotope": "Si-29", "isotropic": -47.5, "principal_values": [-52.5, -45.7, -44.3]}, {"atom": "Si110", "isotope": "Si-29", "isotropic": -28.9, "principal_values": [-42.7, -22.0, -21.8]}], "localised_orbitals": [{"eV": 0.46, "spin": "up", "filling": 1.0, "share_on_the_near_atoms": 0.53, "largest_shares": {"Si112": 0.25, "Si110": 0.09, "Si103": 0.04, "N128": 0.04}}, {"eV": 0.83, "spin": "down", "filling": 1.0, "share_on_the_near_atoms": 0.44, "largest_shares": {"Si110": 0.26, "Si109": 0.07, "Si102": 0.05}}, {"eV": 0.94, "spin": "up", "filling": 1.0, "share_on_the_near_atoms": 0.54, "largest_shares": {"Si110": 0.21, "Si112": 0.14, "Si109": 0.05, "Si102": 0.04}}], "included_correction_for_periodic_images_eV": 0.01}, {"charge": "−2", "net_spin_moment_mu_B": 0, "atoms": [{"atom": "F245", "bonds_angstrom": {"Si215": 1.578}, "iao_charge": -0.53}], "new_bonds_angstrom": {"Si215–F245": 1.58}, "largest_move_of_a_host_atom_angstrom": {"within 5 Å": 1.36, "beyond": 0.19}, "localised_orbitals": [{"eV": 0.92, "spin": "both", "filling": 1.0, "share_on_the_near_atoms": 0.47, "largest_shares": {"Si112": 0.16, "Si110": 0.13, "Si109": 0.04, "Si103": 0.04}}, {"eV": 1.4, "spin": "both", "filling": 1.0, "share_on_the_near_atoms": 0.54, "largest_shares": {"Si112": 0.18, "Si110": 0.16, "Si103": 0.04, "Si109": 0.04}}], "included_correction_for_periodic_images_eV": 0.12}], "higher_forms_with_the_passivant": {"charge +2": {"r²SCAN": [{"eV_higher": 0.29, "net_spin_moment_mu_B": 0, "new_bonds_angstrom": {"Si104–N128": 1.83, "Si110–F245": 1.98, "Si112–Si189": 2.46, "Si215–F245": 1.69}, "broken_bonds_angstrom": {"Si104–Si112": 3.13, "N128–Si189": 3.13}}, {"eV_higher": 0.87, "net_spin_moment_mu_B": 0, "new_bonds_angstrom": {"Si112–F245": 1.99, "N128–Si215": 1.71, "N158–Si191": 2.08, "Si199–O228": 1.8, "Si215–F245": 1.7}, "broken_bonds_angstrom": {"N128–Si199": 3.12, "N158–Si215": 3.55}}]}, "charge +1": {"r²SCAN": [{"eV_higher": 0.7, "net_spin_moment_mu_B": 1, "new_bonds_angstrom": {"N128–Si215": 1.72, "N158–Si191": 2.03, "Si199–O228": 1.82, "Si215–F245": 1.61}, "broken_bonds_angstrom": {"N128–Si199": 3.08, "N158–Si215": 3.52}}]}, "charge 0": {"r²SCAN": [{"eV_higher": 0.33, "net_spin_moment_mu_B": 0, "new_bonds_angstrom": {"Si110–Si215": 2.53, "Si112–F245": 1.64}}, {"eV_higher": 0.38, "net_spin_moment_mu_B": 0, "new_bonds_angstrom": {"Si110–F245": 1.65, "Si112–Si189": 2.62, "N128–Si215": 1.75}, "broken_bonds_angstrom": {"N128–Si189": 3.14}}, {"eV_higher": 0.56, "net_spin_moment_mu_B": 0, "new_bonds_angstrom": {"Si110–F245": 1.61, "Si112–Si215": 2.21, "N128–Si215": 1.74, "N158–Si191": 1.94, "Si199–O228": 1.83}, "broken_bonds_angstrom": {"N128–Si199": 3.15, "N158–Si215": 3.73}}, {"eV_higher": 0.65, "net_spin_moment_mu_B": 0, "new_bonds_angstrom": {"Si215–F245": 1.61}}, {"eV_higher": 1.77, "net_spin_moment_mu_B": 0, "new_bonds_angstrom": {"N128–Si215": 1.77, "N158–Si191": 2.01, "Si215–F245": 1.6}, "broken_bonds_angstrom": {"N158–Si215": 3.35}}]}, "charge −1": {"HSE06": [{"eV_higher": 0.06, "net_spin_moment_mu_B": 1, "new_bonds_angstrom": {"Si110–Si215": 2.63, "Si215–F245": 1.67}}], "r²SCAN": [{"eV_higher": 0.89, "net_spin_moment_mu_B": 1, "new_bonds_angstrom": {"N128–Si215": 1.77, "N158–Si191": 1.99, "Si215–F245": 1.58}, "broken_bonds_angstrom": {"N158–Si215": 3.36}}]}}, "charges_tried_and_not_held_with_the_passivant": {"r²SCAN": {"−2": "an electron lay in the stack's own empty states, wholly or in part"}}, "run_times": ["r²SCAN relaxation in our DFT code, 39 runs (243 to 245 atoms): 43 to 537 s each on 16 vCPUs (AMD EPYC, Intel Xeon).", "search of the defect's forms with the learned potential PET-MAD, 6 runs (243 to 245 atoms): 247 to 470 s each on 16 vCPUs (AMD EPYC, Intel Xeon).", "r²SCAN single point with a search for lower states in our DFT code, 6 runs (243 to 245 atoms): 87 to 156 s each on 16 vCPUs (AMD EPYC).", "r²SCAN rough single points on the proposed forms in our DFT code, 22 runs (243 to 245 atoms): 20 to 334 s each on 16 vCPUs (AMD EPYC, Intel Xeon, Intel Xeon Platinum 8259CL).", "relaxations with a learned potential, and not DFT, 20 runs (243 to 245 atoms): 4 to 17 s each on one shared H100.", "HSE06 relaxation in our DFT code, 6 runs (243 to 244 atoms): 220 to 1,305 s each on 16 vCPUs (AMD EPYC, AMD EPYC 9755, Intel Xeon).", "HSE06 single point with a search for lower states in our DFT code, 4 runs (243 to 244 atoms): 364 to 881 s each on 32 vCPUs (AMD EPYC, Intel Xeon).", "HISS single point with a search for lower states in our DFT code, 4 runs (243 to 244 atoms): 365 to 1,758 s each on 32 vCPUs (AMD EPYC, Intel Xeon).", "TASK single point with a search for lower states in our DFT code, 4 runs (243 to 244 atoms): 93 to 460 s each on 16 vCPUs (AMD EPYC, Intel Xeon).", "r²SCAN relaxation in our DFT code, 34 runs (244 atoms): 11 to 33 s each on one H100.", "r²SCAN single point with a search for lower states in our DFT code, 9 runs (244 atoms): 10 to 31 s each on one H100.", "HSE06 relaxation in our DFT code, 8 runs (244 to 245 atoms): 16 to 34 s each on one H100.", "HSE06 single point with a search for lower states in our DFT code, 7 runs (244 to 245 atoms): 30 to 40 s each on one H100.", "HISS single point with a search for lower states in our DFT code, 5 runs (244 atoms): 46 to 67 s each on one H100.", "TASK single point with a search for lower states in our DFT code, 5 runs (244 atoms): 12 to 20 s each on one H100."]}